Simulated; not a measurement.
{"formula": "HfTi2NiPd3As4", "space_group": "Pm", "property": "plasma frequency and Fermi velocity", "method": {"name": "r²SCAN", "program": "The DFT code and BoltzTraP2 26.3.1", "known_error": "In our tests on 28 metals, its plasma frequencies missed the measured ones by 13% in the median and were mostly too high, most of all in the magnets Fe and FeSn, at 1.7 and 2.6 times the measured."}, "notes": ["BoltzTraP2 interpolated the bands from 774 irreducible k-points. The sums over the Fermi surface are at 300 K, without spin–orbit coupling. The plasma frequency is Drude's, unscreened. All electrons are taken to have one mean free path λ, which isn't calculated. Correlations that make electrons heavier are left out."], "caution": "Some of these results are doubtful; see the notes after them.", "values": {"plasma_frequency_eV": 0.91, "rms_fermi_velocity_1e5_m_per_s": 2.07, "resistivity_times_mean_free_path_1e-16_ohm_m2": 129, "lowest_plasma_frequency_eV": 0.67, "highest_plasma_frequency_eV": 1.04, "resistivity_times_mean_free_path_along_best_axis_1e-16_ohm_m2": 88.4, "resistivity_times_mean_free_path_along_worst_axis_1e-16_ohm_m2": 233}, "structure": {"cell": {"a": 6.436, "b": 3.782, "c": 7.511, "beta": 90.57}, "sites": [["Hf", "1a", 0, 0, 0], ["Ti", "1a", 0.5009, 0, 0.1273], ["Ti", "1b", 0.9179, 0.5, 0.6202], ["Ni", "1b", 0.8263, 0.5, 0.2517], ["Pd", "1a", 0.084, 0, 0.3697], ["Pd", "1a", 0.6078, 0, 0.735], ["Pd", "1b", 0.3119, 0.5, 0.8702], ["As", "1a", 0.1984, 0, 0.6791], ["As", "1a", 0.6914, 0, 0.4175], ["As", "1b", 0.233, 0.5, 0.1975], ["As", "1b", 0.71, 0.5, 0.9473]], "relaxed_in": "r²SCAN", "starting_structure": "a calculated one from the Open Quantum Materials Database"}, "ground_state": {"method": "r²SCAN", "program": "dft", "energy_above_hull_meV_per_atom": 36, "magnetic_order": "none"}, "notes_on_the_results": {"notes": ["The plasma frequency is 1.04 eV along b, 0.99 at 23° from the normal to the bc plane and 0.67 at 17° from [10−1], with a root mean square of 0.91. On their own k-mesh, these sums have 0.12 states per eV and atom at the Fermi level.", "The resistivity times λ is 88.4 × 10⁻¹⁶ Ω m² along b, 130 at 20° from the normal to the bc plane and 233 at 20° from c, with a harmonic mean of 129.", "In this method it has few carriers, whose number rests on a slight overlap of the bands, so these figures are only rough."]}, "run_times": {"this_property": ["r²SCAN single point with band energies, 5 runs (11 atoms, 240 k-points): from 14 s (bands at 110 k-points) to 38 s (bands at 320 k-points) on 16 vCPUs (AMD EPYC), summing to 2.3 min.", "BoltzTraP2, band interpolation and Boltzmann transport, 3 runs (11 atoms, 4 bands): from 5 s (310 irreducible k-points) to 7 s (774 irreducible k-points) on 4 vCPUs (AMD EPYC), summing to 19 s.", "Together these used 38 vCPU-minutes."]}}